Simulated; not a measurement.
{"material": "amorphous Al₀.₈Hf₀.₂O₁.₆ on monolayer WSe₂", "family": "amorphous insulators on monolayer channels", "design": {"channel": "WSe2", "host": "Al", "guest": "Hf", "share": 0.2, "nitrogen": 0}, "what": "one periodic stack of amorphous Al₀.₈Hf₀.₂O₁.₆ and monolayer WSe₂, with two interfaces", "formula": "Al44Hf11W12H8O92Se24", "method": "A stack is periodic, with one perfect trigonal prismatic sheet of 12 formula units between the two faces of a film of the insulator. The film was melted and quenched alone by the learned potential PET-MAD, with every mass set to 25 u, and four hydrogens on each face, which extra anions balance (two H₂O in an oxide). Restraints kept it within 21 Å, the anions apart, and each hydrogen on an anion near its face. That potential, with D3's dispersion, laid the sheet on the film and set the stack's height. Then r²SCAN+rVV10 relaxed its atoms for up to about eight steps at Γ, and r²SCAN at one other k-point lined up the sheet and the film's middle by the potentials at their atoms. The insulator's edges are medians over 6 cells of the glass alone, which PET-MAD quenched and r²SCAN relaxed. They are from PBE0 with 1/ε∞ of exact exchange, in one snapshot of PET-MAD's zero-point and 300 K vibrations. The sheet is cut from the 2H crystal, as r²SCAN+rVV10 relaxes that. Its edges are the free sheet's in HSE06, each moved as spin–orbit coupling moves r²SCAN's. The code is our DFT code, but for the crystal, the spin–orbit shifts and the glass's ε∞, which are VASP's.", "check_against_measurements": {"summary": "This method failed its check, against 20 barriers for holes by photoemission on MoS₂ and WS₂ of one or more layers. A change of insulator was 1.31 eV off (root mean square), where 0.5 was allowed and predicting no change gives 1.28. The values were 1.0 eV off, and the worst, one each of TiO₂ and ZnO, 2.5 eV. Three changes of channel on silica were 0.95 eV off, against 0.57. Six conduction edges by internal photoemission were from 0.4 eV too low to 1.4 eV too high. These figures are from before hydrogen was tethered to the anions in the melt. The channel's gap, which the barrier for electrons subtracts, is unchecked, as are the density, the permittivity and the bonds.", "properties": {}}, "caveats": ["The barriers rest on the dipoles of the film's faces, which the potential and the assumed amount of hydrogen set, and the standard errors leave that out. The potential feels no long-range field, and nothing keeps a film unpolarised. So a stack's barriers are for the film's middle, between faces whose own can differ by 2 eV. An insulator that is grown on a sheet may meet it quite differently, and its screening of the sheet's gap isn't included.", "A stack has a gap if r²SCAN gives it over 0.3 eV at its one k-point. The others are averaged in, and the mean is unsound if they are the majority.", "By our own rule, a cell is partly crystallised if its cations' strongest Bragg peak is over half a perfect crystal's. Glassy ones have 0.15 to 0.4 of it, and some lie between.", "The hybrid's gaps of these glasses can miss those of real films by about 2 eV either way. Silica's is 9.9 eV against a measured 8.9 (Afanas'ev and Stesmans, 2000).", "The quick quench leaves defects in some films, such as molecules of water, or silicon with under four anions."], "this_stack": {"electron_barrier_ev": 1.62, "hole_barrier_ev": 3.696, "r2scan_gap_at_one_k_point_ev": 2.256}, "mean_of_all_stacks": {"electron_barrier_ev": 1.613, "hole_barrier_ev": 3.702, "percent_with_a_gap": 100.0}, "partly_crystallised": false, "strongest_bragg_peak_of_the_cations": 0.222, "closest_pair_across_without_hydrogen": {"atoms": "Se–O", "angstrom": 2.91}, "hydrogens_on_no_anion": 0, "oxygens_with_two_or_more_hydrogens": 0, "quench_ps": 14.1, "structure_from_learned_potential": {"lattice_angstrom": [[11.424, 0.0, 0.0], [-5.712, 9.894, 0.0], [0.0, 0.0, 24.385]], "sites_fractional": [["W", 0.1519, 0.6642, 0.0578], ["Se", 0.8174, 0.3288, 0.9895], ["Se", 0.8164, 0.3275, 0.125], ["W", 0.319, 0.9964, 0.0584], ["Se", 0.9846, 0.6629, 0.9894], ["Se", 0.9848, 0.6638, 0.1253], ["W", 0.151, 0.1627, 0.0586], ["Se", 0.8173, 0.8292, 0.9899], ["Se", 0.8186, 0.8297, 0.1264], ["W", 0.3186, 0.4974, 0.0585], ["Se", 0.9851, 0.1621, 0.99], ["Se", 0.9843, 0.1631, 0.1266], ["W", 0.4849, 0.8297, 0.0587], ["Se", 0.152, 0.4965, 0.99], ["Se", 0.1505, 0.4974, 0.1258], ["W", 0.4853, 0.3305, 0.0589], ["Se", 0.1528, 0.9972, 0.9905], ["Se", 0.1508, 0.9945, 0.1258], ["W", 0.6514, 0.6631, 0.0585], ["Se", 0.3181, 0.3296, 0.9908], ["Se", 0.3183, 0.3305, 0.1263], ["W", 0.8181, 0.9958, 0.0585], ["Se", 0.485, 0.6633, 0.9905], ["Se", 0.4849, 0.6635, 0.1269], ["W", 0.6506, 0.162, 0.0578], ["Se", 0.3196, 0.8307, 0.99], ["Se", 0.3178, 0.8297, 0.1266], ["W", 0.818, 0.496, 0.0579], ["Se", 0.4841, 0.1647, 0.991], ["Se", 0.4852, 0.1629, 0.1266], ["W", 0.9842, 0.8294, 0.0576], ["Se", 0.6509, 0.4962, 0.9902], ["Se", 0.6531, 0.4969, 0.1268], ["W", 0.9841, 0.329, 0.0579], ["Se", 0.6517, 0.9952, 0.9904], ["Se", 0.6517, 0.9969, 0.1266], ["O", 0.4104, 0.245, 0.8231], ["O", 0.3675, 0.9359, 0.6299], ["Al", 0.2265, 0.9051, 0.5107], ["Al", 0.7874, 0.9364, 0.3127], ["O", 0.3873, 0.6029, 0.6946], ["O", 0.1067, 0.6905, 0.3712], ["Al", 0.6817, 0.6059, 0.348], ["Al", 0.5936, 0.311, 0.5282], ["Al", 0.1286, 0.3977, 0.7769], ["Al", 0.8243, 0.9296, 0.6746], ["Al", 0.4498, 0.1125, 0.6014], ["O", 0.4759, 0.6335, 0.5048], ["O", 0.6625, 0.9471, 0.2775], ["Al", 0.4614, 0.3524, 0.6481], ["O", 0.5891, 0.3216, 0.3976], ["O", 0.3524, 0.4158, 0.6165], ["O", 0.1124, 0.0201, 0.7774], ["O", 0.1468, 0.3799, 0.2522], ["O", 0.542, 0.3128, 0.594], ["O", 0.796, 0.4201, 0.6558], ["O", 0.45, 0.4949, 0.8771], ["Al", 0.2432, 0.1161, 0.3028], ["O", 0.3066, 0.4819, 0.7877], ["Hf", 0.4184, 0.7841, 0.6339], ["O", 0.5543, 0.7147, 0.6204], ["O", 0.66, 0.5172, 0.2828], ["O", 0.9389, 0.4771, 0.2249], ["Al", 0.9712, 0.8595, 0.3124], ["Hf", 0.8429, 0.5028, 0.2834], ["Al", 0.2848, 0.1575, 0.483], ["O", 0.6637, 0.0252, 0.4599], ["O", 0.599, 0.5969, 0.755], ["Al", 0.9265, 0.5986, 0.5118], ["O", 0.3274, 0.4128, 0.4513], ["O", 0.9554, 0.0546, 0.7179], ["O", 0.5605, 0.3314, 0.7106], ["O", 0.4581, 0.2997, 0.4902], ["Al", 0.5915, 0.7595, 0.5521], ["O", 0.1187, 0.7315, 0.522], ["O", 0.9835, 0.8483, 0.3838], ["O", 0.3361, 0.164, 0.6406], ["O", 0.1116, 0.356, 0.7041], ["Al", 0.778, 0.1979, 0.7755], ["O", 0.908, 0.1897, 0.2757], ["O", 0.8311, 0.2985, 0.4079], ["O", 0.2471, 0.9277, 0.8459], ["O", 0.9539, 0.5377, 0.4448], ["Al", 0.0564, 0.1825, 0.2731], ["O", 0.5363, 0.5327, 0.3898], ["O", 0.3332, 0.7842, 0.7103], ["Al", 0.4632, 0.3641, 0.4229], ["Al", 0.6562, 0.8628, 0.7813], ["O", 0.1663, 0.9818, 0.4646], ["Hf", 0.8023, 0.215, 0.3302], ["Al", 0.089, 0.8711, 0.817], ["O", 0.5552, 0.8916, 0.563], ["O", 0.5614, 0.1407, 0.5385], ["Hf", 0.9534, 0.045, 0.8048], ["O", 0.9264, 0.291, 0.62], ["Al", 0.9947, 0.7743, 0.6905], ["O", 0.9505, 0.9917, 0.2855], ["O", 0.7923, 0.0412, 0.3728], ["O", 0.1919, 0.6684, 0.2676], ["O", 0.7671, 0.8305, 0.5467], ["O", 0.8252, 0.1894, 0.7072], ["Hf", 0.4202, 0.0806, 0.8246], ["O", 0.5116, 0.7933, 0.3893], ["O", 0.0059, 0.9485, 0.8673], ["O", 0.7013, 0.3036, 0.2988], ["O", 0.88, 0.3817, 0.7838], ["Al", 0.6107, 0.9666, 0.3929], ["O", 0.5396, 0.084, 0.8831], ["Hf", 0.3115, 0.4274, 0.5362], ["O", 0.1803, 0.1506, 0.2371], ["Al", 0.9889, 0.9057, 0.4516], ["Al", 0.2801, 0.4247, 0.6807], ["Al", 0.1829, 0.1029, 0.5893], ["O", 0.214, 0.2192, 0.5325], ["O", 0.3657, 0.8789, 0.4954], ["Hf", 0.1963, 0.1167, 0.7068], ["Al", 0.5711, 0.6536, 0.687], ["Al", 0.5291, 0.1664, 0.7144], ["O", 0.6045, 0.5319, 0.6543], ["O", 0.9738, 0.4372, 0.3236], ["O", 0.1552, 0.5712, 0.7776], ["O", 0.0401, 0.2426, 0.8109], ["O", 0.1591, 0.2041, 0.332], ["Al", 0.9316, 0.5445, 0.6165], ["Al", 0.2531, 0.697, 0.5151], ["O", 0.7352, 0.4367, 0.4939], ["O", 0.5945, 0.1468, 0.6519], ["O", 0.9184, 0.0066, 0.4677], ["Al", 0.5434, 0.9909, 0.5119], ["Al", 0.5485, 0.213, 0.3397], ["O", 0.5882, 0.0859, 0.3553], ["O", 0.8918, 0.176, 0.519], ["Al", 0.89, 0.02, 0.5457], ["O", 0.1436, 0.4175, 0.5373], ["O", 0.7661, 0.0411, 0.8009], ["Al", 0.1387, 0.7626, 0.3044], ["Al", 0.0837, 0.4964, 0.2592], ["O", 0.8716, 0.8076, 0.6562], ["O", 0.6664, 0.8391, 0.7079], ["Hf", 0.4054, 0.6109, 0.4207], ["Al", 0.872, 0.1319, 0.4457], ["Al", 0.7689, 0.6634, 0.7938], ["O", 0.4152, 0.2006, 0.3044], ["O", 0.2981, 0.2132, 0.4109], ["Al", 0.9741, 0.3353, 0.5524], ["O", 0.9463, 0.4747, 0.5541], ["O", 0.8049, 0.5585, 0.3737], ["Al", 0.9754, 0.1959, 0.6676], ["O", 0.6681, 0.5078, 0.8299], ["O", 0.3374, 0.3251, 0.7159], ["Al", 0.2008, 0.3021, 0.3942], ["Hf", 0.9855, 0.5799, 0.7681], ["O", 0.9597, 0.7082, 0.2848], ["O", 0.3579, 0.0518, 0.7341], ["O", 0.8842, 0.6485, 0.5778], ["Al", 0.9671, 0.6874, 0.4058], ["O", 0.0388, 0.2778, 0.418], ["Hf", 0.4555, 0.4323, 0.8021], ["O", 0.7922, 0.8299, 0.8004], ["Al", 0.7028, 0.4836, 0.6921], ["O", 0.4873, 0.7743, 0.7966], ["O", 0.11, 0.7987, 0.7491], ["Al", 0.8845, 0.8002, 0.583], ["O", 0.765, 0.7746, 0.3277], ["O", 0.2437, 0.4789, 0.3685], ["O", 0.2358, 0.6068, 0.454], ["O", 0.0188, 0.9651, 0.5633], ["O", 0.8563, 0.0381, 0.619], ["O", 0.1195, 0.1728, 0.6414], ["O", 0.1373, 0.9321, 0.6665], ["O", 0.9193, 0.7323, 0.4717], ["O", 0.8349, 0.6207, 0.7302], ["O", 0.6033, 0.1489, 0.7736], ["O", 0.294, 0.6642, 0.5801], ["O", 0.031, 0.6442, 0.6702], ["O", 0.1631, 0.9347, 0.3032], ["O", 0.9425, 0.6934, 0.8226], ["Al", 0.2653, 0.8915, 0.6963], ["O", 0.2985, 0.056, 0.5497], ["Hf", 0.0719, 0.478, 0.4005], ["Al", 0.7727, 0.2532, 0.6532], ["Al", 0.3423, 0.6632, 0.7599], ["Al", 0.7656, 0.4113, 0.4246], ["H", 0.2411, 0.2087, 0.209], ["H", 0.5705, 0.8751, 0.2755], ["H", 0.2422, 0.4234, 0.2601], ["H", 0.5778, 0.4311, 0.2776], ["H", 0.5363, 0.0058, 0.8993], ["H", 0.0723, 0.9988, 0.8952], ["H", 0.6906, 0.4869, 0.8651], ["H", 0.3895, 0.5298, 0.8808]]}, "structure_after_r2scan": {"lattice_angstrom": [[11.424, 0.0, 0.0], [-5.712, 9.894, 0.0], [0.0, 0.0, 24.385]], "sites_fractional": [["W", 0.149, 0.6712, 0.0552], ["Se", 0.8147, 0.3353, 0.9864], ["Se", 0.8129, 0.3337, 0.1232], ["W", 0.3168, 0.003, 0.0556], ["Se", 0.9819, 0.6695, 0.9863], ["Se", 0.9819, 0.67, 0.1237], ["W", 0.1485, 0.1698, 0.0564], ["Se", 0.8137, 0.8355, 0.987], ["Se", 0.8157, 0.8356, 0.1247], ["W", 0.3154, 0.5034, 0.0559], ["Se", 0.9821, 0.1686, 0.9874], ["Se", 0.9817, 0.1698, 0.1248], ["W", 0.4813, 0.8357, 0.0561], ["Se", 0.1487, 0.5031, 0.9872], ["Se", 0.1476, 0.5042, 0.1235], ["W", 0.4819, 0.3364, 0.0564], ["Se", 0.1498, 0.0038, 0.9881], ["Se", 0.1479, 0.0001, 0.1235], ["W", 0.6486, 0.6698, 0.0561], ["Se", 0.315, 0.336, 0.9877], ["Se", 0.3159, 0.3373, 0.1244], ["W", 0.8158, 0.0021, 0.0563], ["Se", 0.4819, 0.6698, 0.9876], ["Se", 0.4819, 0.6697, 0.1248], ["W", 0.6474, 0.1691, 0.055], ["Se", 0.3167, 0.8372, 0.9866], ["Se", 0.315, 0.8364, 0.1245], ["W", 0.8161, 0.5025, 0.0554], ["Se", 0.4813, 0.1719, 0.9875], ["Se", 0.4822, 0.1692, 0.1246], ["W", 0.9804, 0.8348, 0.0551], ["Se", 0.6482, 0.5027, 0.9875], ["Se", 0.6505, 0.5032, 0.1245], ["W", 0.981, 0.3355, 0.0555], ["Se", 0.6494, 0.0017, 0.9879], ["Se", 0.6484, 0.0033, 0.1242], ["O", 0.4085, 0.241, 0.8252], ["O", 0.369, 0.9338, 0.631], ["Al", 0.2293, 0.9055, 0.5121], ["Al", 0.791, 0.9374, 0.3148], ["O", 0.3889, 0.6023, 0.6952], ["O", 0.1079, 0.6884, 0.3711], ["Al", 0.6835, 0.6064, 0.3493], ["Al", 0.5949, 0.3099, 0.529], ["Al", 0.1253, 0.3953, 0.7783], ["Al", 0.8245, 0.9281, 0.676], ["Al", 0.4505, 0.1109, 0.6024], ["O", 0.4762, 0.6316, 0.5062], ["O", 0.6482, 0.9345, 0.2905], ["Al", 0.4595, 0.3497, 0.6489], ["O", 0.5914, 0.3253, 0.3975], ["O", 0.3492, 0.4125, 0.6184], ["O", 0.1077, 0.0124, 0.7772], ["O", 0.1413, 0.3757, 0.2493], ["O", 0.5397, 0.3104, 0.5945], ["O", 0.7942, 0.4167, 0.6562], ["O", 0.4553, 0.5, 0.8747], ["Al", 0.2445, 0.1164, 0.3024], ["O", 0.3052, 0.4782, 0.7863], ["Hf", 0.4197, 0.7819, 0.6348], ["O", 0.5561, 0.7135, 0.621], ["O", 0.6613, 0.5198, 0.2838], ["O", 0.9373, 0.4764, 0.2244], ["Al", 0.9732, 0.8593, 0.3131], ["Hf", 0.843, 0.5031, 0.2828], ["Al", 0.2859, 0.1582, 0.4835], ["O", 0.667, 0.0264, 0.4594], ["O", 0.5987, 0.5954, 0.7554], ["Al", 0.929, 0.5995, 0.5129], ["O", 0.3276, 0.4113, 0.4533], ["O", 0.9555, 0.053, 0.7191], ["O", 0.5601, 0.3297, 0.7127], ["O", 0.4599, 0.2951, 0.4898], ["Al", 0.5932, 0.7581, 0.5527], ["O", 0.1213, 0.732, 0.5236], ["O", 0.9882, 0.8494, 0.3847], ["O", 0.336, 0.1615, 0.6421], ["O", 0.1101, 0.3525, 0.7053], ["Al", 0.7788, 0.1944, 0.7762], ["O", 0.9063, 0.1854, 0.2776], ["O", 0.836, 0.3069, 0.4083], ["O", 0.2458, 0.9235, 0.8463], ["O", 0.957, 0.5406, 0.4461], ["Al", 0.0569, 0.1822, 0.2726], ["O", 0.5369, 0.5325, 0.3908], ["O", 0.333, 0.781, 0.7112], ["Al", 0.4635, 0.3639, 0.4235], ["Al", 0.6555, 0.8591, 0.7824], ["O", 0.1687, 0.9822, 0.4661], ["Hf", 0.8059, 0.2189, 0.3321], ["Al", 0.0874, 0.867, 0.818], ["O", 0.5577, 0.8909, 0.5634], ["O", 0.5646, 0.14, 0.5399], ["Hf", 0.9526, 0.0416, 0.8065], ["O", 0.9264, 0.2893, 0.6209], ["Al", 0.9951, 0.7718, 0.6916], ["O", 0.9515, 0.9906, 0.2858], ["O", 0.7958, 0.0428, 0.3741], ["O", 0.192, 0.667, 0.267], ["O", 0.7691, 0.829, 0.5479], ["O", 0.8236, 0.1847, 0.7077], ["Hf", 0.4186, 0.0766, 0.8261], ["O", 0.5107, 0.7928, 0.3944], ["O", 0.0062, 0.9444, 0.8679], ["O", 0.7036, 0.3047, 0.2992], ["O", 0.884, 0.3783, 0.7835], ["Al", 0.612, 0.9657, 0.3915], ["O", 0.5343, 0.0737, 0.8852], ["Hf", 0.3111, 0.4289, 0.5379], ["O", 0.1816, 0.1508, 0.2372], ["Al", 0.9915, 0.9054, 0.4525], ["Al", 0.2801, 0.4233, 0.6835], ["Al", 0.1848, 0.1031, 0.5902], ["O", 0.2172, 0.2201, 0.5339], ["O", 0.368, 0.8794, 0.4966], ["Hf", 0.1942, 0.1128, 0.7077], ["Al", 0.572, 0.6523, 0.6876], ["Al", 0.5289, 0.1648, 0.7167], ["O", 0.6028, 0.5284, 0.6552], ["O", 0.9763, 0.4375, 0.323], ["O", 0.1561, 0.5703, 0.7786], ["O", 0.0383, 0.2391, 0.8118], ["O", 0.1591, 0.2034, 0.3318], ["Al", 0.9314, 0.5411, 0.6176], ["Al", 0.2555, 0.6972, 0.5161], ["O", 0.7357, 0.4387, 0.4949], ["O", 0.5935, 0.1455, 0.6538], ["O", 0.9196, 0.0043, 0.469], ["Al", 0.547, 0.9908, 0.5121], ["Al", 0.5511, 0.2156, 0.3399], ["O", 0.5925, 0.0914, 0.3577], ["O", 0.892, 0.1733, 0.5201], ["Al", 0.8909, 0.0185, 0.547], ["O", 0.1412, 0.4145, 0.5369], ["O", 0.7645, 0.0372, 0.8024], ["Al", 0.1412, 0.7627, 0.3042], ["Al", 0.083, 0.4956, 0.2584], ["O", 0.8725, 0.8063, 0.6576], ["O", 0.6662, 0.8376, 0.7088], ["Hf", 0.4048, 0.6091, 0.422], ["Al", 0.8715, 0.1268, 0.4466], ["Al", 0.7676, 0.6593, 0.7945], ["O", 0.4164, 0.2008, 0.3049], ["O", 0.2974, 0.2137, 0.4115], ["Al", 0.9728, 0.3333, 0.553], ["O", 0.9459, 0.4731, 0.5549], ["O", 0.8074, 0.5599, 0.3746], ["Al", 0.9749, 0.1937, 0.6687], ["O", 0.6681, 0.4989, 0.8278], ["O", 0.3372, 0.3217, 0.7174], ["Al", 0.1988, 0.3001, 0.3944], ["Hf", 0.9858, 0.5777, 0.7683], ["O", 0.9616, 0.7078, 0.2859], ["O", 0.3577, 0.0491, 0.7358], ["O", 0.8871, 0.6485, 0.5793], ["Al", 0.9706, 0.6883, 0.4064], ["O", 0.0356, 0.2737, 0.4179], ["Hf", 0.4552, 0.4276, 0.8012], ["O", 0.7915, 0.8264, 0.8008], ["Al", 0.7017, 0.4808, 0.6927], ["O", 0.4867, 0.7723, 0.7979], ["O", 0.1102, 0.7951, 0.75], ["Al", 0.8871, 0.8001, 0.5843], ["O", 0.7697, 0.7755, 0.3294], ["O", 0.2424, 0.4764, 0.3703], ["O", 0.236, 0.6061, 0.4553], ["O", 0.0207, 0.965, 0.5648], ["O", 0.8567, 0.0362, 0.6202], ["O", 0.1192, 0.17, 0.6426], ["O", 0.1385, 0.9289, 0.6676], ["O", 0.9216, 0.7326, 0.4726], ["O", 0.834, 0.6176, 0.7306], ["O", 0.604, 0.1466, 0.7754], ["O", 0.2958, 0.661, 0.5807], ["O", 0.0294, 0.6388, 0.672], ["O", 0.1652, 0.9347, 0.3034], ["O", 0.9406, 0.6901, 0.8231], ["Al", 0.2664, 0.8889, 0.6978], ["O", 0.3004, 0.0554, 0.5513], ["Hf", 0.0716, 0.4785, 0.401], ["Al", 0.7718, 0.2498, 0.654], ["Al", 0.3422, 0.66, 0.761], ["Al", 0.7664, 0.4147, 0.4253], ["H", 0.2382, 0.1987, 0.2064], ["H", 0.5801, 0.87, 0.2666], ["H", 0.238, 0.4185, 0.245], ["H", 0.5774, 0.4375, 0.276], ["H", 0.5655, 0.0097, 0.8875], ["H", 0.0716, 0.9933, 0.8965], ["H", 0.6886, 0.4753, 0.8629], ["H", 0.4044, 0.5457, 0.8783]]}, "definitions": "The barrier for holes is the channel's valence edge less the insulator's, and that for electrons is the insulator's conduction edge less the channel's. By our own rule, the glass's valence edge passes over one filled level for every 20 anions, which in oxides usually puts it 0.2 to 0.7 eV under the highest, and with nitrogen can put it further. Its conduction edge passes over up to as many empty levels that are spread over fewer than ten atoms.", "run_times": ["r²SCAN and HSE06 on the channel in our DFT code, 2 runs (3 to 12 atoms): 24 to 45 s each on 16 vCPUs (AMD EPYC, Intel Xeon).", "melt, quench and vibrations of the glass with PET-MAD, 6 runs (117 atoms): 940 to 1,363 s each on 4 vCPUs (Intel Xeon).", "r²SCAN relaxation of the glass in our DFT code, 6 runs (117 atoms): 84 to 136 s each on 16 vCPUs (AMD EPYC).", "levels of the glass in our DFT code, once with HSE06 and twice with dielectric-dependent PBE0, 6 runs (117 atoms): 218 to 411 s each on 16 vCPUs (AMD EPYC).", "melt and quench of the film with PET-MAD, 16 runs (155 atoms): 2,540 to 5,944 s each on 4 vCPUs (AMD EPYC).", "relaxation of the sheet on the film with PET-MAD and D3, 16 runs (191 atoms): 163 to 2,633 s each on 4 vCPUs (AMD EPYC, Intel Xeon).", "r²SCAN+rVV10 relaxation of the stack in our DFT code, 16 runs (191 atoms): 76 to 162 s each on 16 vCPUs (AMD EPYC, Intel Xeon)."]}